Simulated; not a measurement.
{"formula": "Cr3NiP2", "space_group": "Pmc2_1", "property": "plasma frequency and Fermi velocity", "method": {"name": "r²SCAN", "program": "The DFT code and BoltzTraP2 26.3.1", "known_error": "In our tests on 28 metals, its plasma frequencies missed the measured ones by 13% in the median and were mostly too high, most of all in the magnets Fe and FeSn, at 1.7 and 2.6 times the measured."}, "notes": ["BoltzTraP2 interpolated the bands from 1000 irreducible k-points. The sums over the Fermi surface are at 300 K, without spin–orbit coupling. The plasma frequency is Drude's, unscreened. All electrons are taken to have one mean free path λ, which isn't calculated. Correlations that make electrons heavier are left out.", "These are the figures of the magnetic order that is given, and can change much with that order.", "The remaining notes are on the crystal's structure and ground state.", "r²SCAN puts the magnetic metals Cr, Fe and Co too low in energy beside many of their compounds, so one that has been made can seem unstable, most of all where that element is among its competing phases.", "r²SCAN can give a metal moments that are too large, or that the real one lacks, and can choose the wrong order.", "r²SCAN's large moments on Cr made several metals' volumes over 5% too large in our tests."], "caution": "The crystal's structure or ground state is in some doubt; see the notes after the results.", "values": {"plasma_frequency_eV": 1.49, "rms_fermi_velocity_1e5_m_per_s": 1.45, "resistivity_times_mean_free_path_1e-16_ohm_m2": 34.6, "lowest_plasma_frequency_eV": 1.33, "highest_plasma_frequency_eV": 1.68, "resistivity_times_mean_free_path_along_best_axis_1e-16_ohm_m2": 28.2, "resistivity_times_mean_free_path_along_worst_axis_1e-16_ohm_m2": 45.1, "spin_polarisation_of_current_percent": 35}, "structure": {"cell": {"a": 3.569, "b": 6.893, "c": 5.988}, "sites": [["Cr", "2a", 0, 0.0841, 0], ["Cr", "2a", 0, 0.3046, 0.3943], ["Cr", "2b", 0.5, 0.4225, 0.0663], ["Ni", "2b", 0.5, 0.1827, 0.6792], ["P", "2a", 0, 0.3798, 0.7699], ["P", "2b", 0.5, 0.1186, 0.2937]], "relaxed_in": "r²SCAN", "starting_structure": "a guess, made by putting other elements into another crystal's structure, and relaxing or resizing it with learned potentials"}, "ground_state": {"method": "r²SCAN", "program": "dft", "energy_above_hull_meV_per_atom": 34, "magnetic_order": "ferrimagnetic", "kind_of_order_is_decided_in_this_method": false}, "notes_on_the_results": {"notes": ["The plasma frequency is 1.68 eV along a, 1.44 along b and 1.33 along c, with a root mean square of 1.49.", "The resistivity times λ is 28.2 × 10⁻¹⁶ Ω m² along a, 34.3 along b and 45.1 along c, with a harmonic mean of 34.6.", "The mean plasma frequency is 1.22 eV for the majority spin and 0.85 eV for the minority spin, which add in squares. In these sums the two spins have 0.33 and 0.17 states per eV and atom, with root-mean-square velocities of 1.47 and 1.40 × 10⁵ m/s. With one relaxation time, the current's spin polarisation is 35%, in favour of the majority spin.", "The remaining notes are on the crystal's structure and ground state.", "The magnetic order is undecided, since the lowest states are too close to rank with confidence.", "A non-collinear magnetic order, of which none was calculated, is likely to be lower.", "In its magnetic order, a distortion shifts atoms by up to 0.03 Å, which is averaged out in the structure that is given."]}, "run_times": {"this_property": ["r²SCAN single point with band energies, 6 runs (12 atoms, 648 k-points, spin-polarised): from 48 s (bands at 140 k-points) to 74 s (bands at 320 k-points) on 16 vCPUs (AMD EPYC), summing to 6.2 min.", "BoltzTraP2, band interpolation and Boltzmann transport, 3 runs (12 atoms): from 5 s (10 bands, 140 irreducible k-points) to 8 s (11 bands, 1,000 irreducible k-points) on 4 vCPUs (AMD EPYC), summing to 19 s.", "Together these used 1.7 vCPU-hours."]}}